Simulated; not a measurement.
{"material": "amorphous Ta₉₀Pb₁₀ oxide", "nominal_atomic_percent": {"O": 70.15, "Pb": 2.99, "Ta": 26.87}, "how_its_cells_were_made": "The learned potential PET-MAD-S 1.6 cooled 6 melts of about 98 atoms (starting temperature 4200 to 4500 K) at 93 to 99 K/ps, with its pressure corrected to DFT's, to 45% of their starting temperature, and then to 300 K in a few ps. VASP, in r²SCAN+rVV10 without spin, then relaxed each glass's atoms and volume at 0 K. Springs kept the hot anions from pairing. So fast a quench leaves more disorder than a real glass has, and the composition may really crystallise or unmix.", "cell": "Number 1 of 6. One cell's values scatter about the glass's.", "atoms_in_the_cell": {"O": 68, "Pb": 3, "Ta": 26}, "structure": {"method": "A learned potential's quench, last relaxed in r²SCAN+rVV10 by our DFT code.", "cubic_cell_side_angstrom": 11.18, "positions_angstrom": {"O": [[7.84, 2.89, 9.24], [1.83, 5.47, 2.61], [0.05, 7.4, 2.9], [3.37, 0.56, 5.57], [4.1, 0.67, 0.56], [10.22, 1.09, 1.7], [9.46, 10.98, 8.5], [2.83, 4.9, 4.75], [2.53, 2.33, 3.15], [2.1, 6.41, 11.01], [6.95, 7.1, 10.78], [9.36, 5.69, 7.12], [3.61, 9.07, 6.8], [10.09, 9.8, 3.54], [1.59, 8.3, 8.37], [9.49, 2.48, 3.77], [3.14, 3.25, 0.6], [1.66, 6.66, 5.81], [0.6, 4.11, 10.94], [7.74, 8.72, 4.12], [7.21, 9.98, 11.17], [10.71, 1.92, 10.32], [6.55, 6.28, 3.51], [1.0, 9.07, 0.81], [4.51, 3.96, 2.99], [4.83, 10.55, 9.09], [6.26, 1.51, 4.88], [4.99, 6.2, 1.37], [5.15, 9.49, 4.01], [10.66, 6.71, 0.26], [0.02, 4.77, 4.61], [7.24, 3.76, 3.42], [2.53, 4.07, 8.88], [7.86, 3.57, 6.22], [4.64, 0.72, 3.06], [2.75, 7.77, 2.24], [10.89, 7.98, 6.43], [9.82, 2.9, 7.72], [4.31, 5.52, 10.1], [5.25, 3.16, 9.69], [7.1, 4.77, 0.54], [6.54, 4.97, 8.02], [6.19, 7.86, 6.36], [4.98, 7.82, 9.02], [8.03, 0.18, 2.62], [6.67, 1.04, 10.96], [0.95, 1.36, 7.72], [9.59, 10.6, 11.07], [2.06, 8.67, 4.5], [8.61, 7.4, 1.72], [0.49, 0.81, 4.37], [4.02, 3.46, 7.0], [4.71, 8.98, 0.29], [9.35, 6.67, 4.62], [1.64, 2.94, 5.63], [5.79, 2.86, 1.34], [0.65, 5.0, 7.25], [9.23, 7.94, 9.89], [9.51, 4.7, 1.09], [4.3, 7.0, 4.45], [3.66, 5.9, 7.44], [8.92, 5.26, 9.64], [8.78, 0.66, 5.18], [0.34, 3.24, 2.27], [8.51, 2.4, 0.57], [6.01, 10.52, 6.36], [1.05, 10.41, 6.4], [7.19, 9.42, 8.46]], "Pb": [[0.17, 6.72, 9.11], [2.34, 10.0, 2.53], [8.43, 9.84, 6.26]], "Ta": [[6.06, 7.85, 4.5], [10.44, 3.12, 0.79], [6.76, 3.03, 10.81], [9.91, 0.57, 3.56], [10.72, 6.14, 5.9], [5.06, 0.07, 4.84], [4.05, 2.24, 2.02], [1.66, 8.65, 6.59], [2.42, 4.54, 10.66], [5.26, 10.71, 10.86], [2.57, 6.86, 3.96], [1.44, 3.89, 3.68], [6.03, 4.82, 2.34], [1.04, 7.33, 1.22], [7.85, 2.55, 4.7], [5.14, 7.15, 10.9], [9.41, 7.98, 3.29], [5.26, 9.09, 7.7], [8.54, 9.61, 9.74], [8.37, 0.47, 0.85], [1.57, 1.02, 5.89], [8.75, 6.23, 0.08], [4.74, 4.53, 8.37], [2.43, 4.7, 6.65], [8.36, 4.28, 7.98], [10.48, 1.44, 8.59]]}}, "density": {"method": "The volume that VASP's r²SCAN+rVV10 gave after the learned potential's quench.", "known_error": "It was 4% from the measured density (root mean square) in 45 oxide glasses and dense films.", "g_per_cm3": 7.62}, "thermal_conductivity": {"method": "Calculated by the harmonic theory of Allen and Feldman, in r²SCAN+rVV10 without spin, by our plane-wave PAW DFT code. That relaxed the cell's atoms again at its volume, to 0.003 eV/Å, and found its force constants by perturbation theory, at 500 eV and Γ. They were interpolated to 4×4×4 wavevectors, with the long-ranged forces of the Born charges. A mode's diffusivity sums its couplings to the others by the heat flux, and we gave that sum's delta function a Gaussian's standard deviation of 1.1 meV, which is four spacings of the lower half of the modes. The modes have Bose–Einstein statistics, and the structure is frozen at every temperature. Anharmonicity, the long free paths of sound waves, any electrons' heat and a film's interfaces are left out.", "known_error": "It usually reads low, and it failed its check on films. For about 55 bulk oxide glasses at room temperature, it gave a median 0.8 of the measured value, and 0.65 to 1.1 for eight in ten. About a quarter of those were measured as diffusivities, which we multiplied by our own heat capacities. For 19 oxide and nitride films the median was 0.8 too, but that range was 0.5 to 1.6, and it predicted the changes between one laboratory's films no better than assuming none. In–Zn and In–Ga–Zn oxides read 0.45 to 0.75, and no oxide of Hf or Zr could be checked. Other temperatures are nearly unchecked, and the cold values can be much lower still, as Si₃N₄'s was at 100 K.", "cautions": ["Some of these results are doubtful; see the notes after them."], "at_300_k_w_per_m_k": 0.648, "along_x_y_and_z_at_300_k_w_per_m_k": [0.636, 0.647, 0.66], "by_temperature_w_per_m_k": {"100 K": 0.351, "150 K": 0.466, "200 K": 0.547, "250 K": 0.605, "300 K": 0.648, "400 K": 0.702, "500 K": 0.734, "600 K": 0.754}, "notes_on_the_results": {"cautions": ["In this cell, some interpolated modes away from Γ are imaginary, and are left out."]}}, "dielectric_response": {"method": "Perturbation theory in r²SCAN+rVV10 by our DFT code, on a shifted 2×2×2 mesh, with the ions' part from the harmonic modes at Γ. One soft mode can dominate that part in a cell.", "known_error": "These weren't themselves checked against measurements. In 356 oxide cells both constants were a median 2% above those of a method in VASP, whose static constant erred by about 25% against measured oxides. That one was 1.6 to 1.8 times too high for five of nine films with much La or Zr, and only 0.4 to 0.6 of the four highest measured constants, those of Nb₂O₅, SrTa₂O₆, LaLuO₃ and a bismuth borate.", "electronic_dielectric_constant": 4.37, "static_dielectric_constant": 21.4, "mean_born_charges_e": {"O": -2.54, "Pb": 3.18, "Ta": 6.27}}, "run_times": ["r²SCAN+rVV10 relaxation, perturbation theory with a field and Allen–Feldman sums in our DFT code (97 atoms): 584 s on 16 vCPUs (AMD EPYC)."]}